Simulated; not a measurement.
{"formula": "Sr2Pd5As2", "space_group": "P4/mmm", "property": "relaxed structure and formation energy", "method": {"name": "r²SCAN", "program": "dft", "known_error": "On compounds other than oxides and halides in our tests, it missed measured formation enthalpies by 0.06 eV per atom and volumes by 1.6% on average. Its competing phases and elements may have used any of our builds. Put on one zero, their energies agreed within 0.13 meV per atom in nine of ten, but about one magnetic run in fifty ended in another state."}, "notes": ["A learned potential took the relaxation's first steps, and DFT finished it. No distortion of lower symmetry was looked for, except any that an order of spins or orbitals brings, so the crystal may be unstable against one.", "The hull is built from a list of measured and predicted phases of these elements, in the same method. Most of those were relaxed by a learned potential and then loosely by DFT, which in a few left the potential's cell as it was.", "In our tests the cohesive energies of 22 transition metals missed by 0.4 eV per atom on average, and a compound carries its elements' errors in proportion.", "The states at the Fermi level are averaged over about 0.1 eV.", "A label such as Sr1 counts that element's sites, in the structure's order.", "The formation energy is relative to fcc Sr (ferromagnetic in r²SCAN, unlike the real metal; the moments lower that metal by about 8 meV per Sr atom), fcc Pd (ferromagnetic in r²SCAN, unlike the real metal; the moments lower that metal by about 10 meV per Pd atom) and black As (not its usual form).", "Our list of phases has no other structure of this formula, so none was compared."], "structure": {"cell": {"a": 4.571, "c": 8.622}, "sites": [["Sr", "1a", 0, 0, 0], ["Sr", "1b", 0, 0, 0.5], ["Pd", "1c", 0.5, 0.5, 0], ["Pd", "4i", 0, 0.5, 0.2249], ["As", "2h", 0.5, 0.5, 0.3249]], "relaxed_in": "r²SCAN", "before_relaxation": {"source": "a calculated one from the Alexandria database", "space_group": "P4/mmm", "cell": {"a": 4.646, "c": 8.565}, "sites": [["Sr", "1a", 0, 0, 0], ["Sr", "1b", 0, 0, 0.5], ["Pd", "1c", 0.5, 0.5, 0], ["Pd", "4i", 0, 0.5, 0.2279], ["As", "2h", 0.5, 0.5, 0.325]]}}, "values": {"formation_energy_eV_per_atom": -0.711, "energy_above_hull_meV_per_atom": 104, "cohesive_energy_eV_per_atom": 4.03, "band_gap_eV": 0.0, "states_at_fermi_level_per_eV_per_atom": 0.4, "unenhanced_sommerfeld_coefficient_mJ_per_K2_per_mol_of_atoms": 0.93, "density_g_per_cm3": 7.9, "volume_Å3_per_atom": 20.01, "magnetic_order": "none", "dimensions_of_bonding": 3, "is_polar": false, "nearest_neighbours_Å": {"Pd–As": 2.44, "Sr–Pd": 3.0}, "neighbours": {"Sr1": "12 Pd (8 at 3.00 and 4 at 3.23 Å) [cuboctahedron]", "Sr2": "8 Pd at 3.29 Å and 8 As at 3.57 Å", "Pd1": "2 As at 2.80 Å, 8 Pd at 3.00 Å and 4 Sr at 3.23 Å", "Pd2": "2 As at 2.44 Å (139° apart), 4 Sr (2 at 3.00 and 2 at 3.29 Å) and 6 Pd (2 at 3.00 and 4 at 3.23 Å)", "As": "5 Pd (4 at 2.44 and 1 at 2.80 Å) and 4 Sr at 3.57 Å"}, "lowest_mixture_of_other_formulas": [{"formula": "SrPd3As", "space_group": "I4_1md", "share_of_atoms": 0.833, "formation_energy_eV_per_atom": -0.761, "structure_is_by_analogy": true}, {"formula": "SrPdAs", "space_group": "I4_1md", "share_of_atoms": 0.167, "formation_energy_eV_per_atom": -1.082, "structure_is_from": "OQMD"}], "energy_above_that_mixture_meV_per_atom": 104}, "notes_on_the_results": {"notes": ["Through its 8 As, Sr2 shares faces with 4 Sr, and edges with 4 Sr. That count leaves out Pd.", "The relaxed crystal is itself among the listed phases, one from Alexandria.", "No lower state came from starting with parallel spins."]}, "run_times": {"relaxation_and_ground_state": ["The learned potential PET-MAD, first guess at the structure, which DFT may not use (9 atoms): 13 s on 4 vCPUs (AMD EPYC).", "r²SCAN single point, 5 runs (9 atoms): from 6 s (192 k-points, light settings) to 15 s (486 k-points) on 4 vCPUs (AMD EPYC), summing to 57 s.", "r²SCAN relaxation (9 atoms, 192 k-points, 6 steps): 20 s on 4 vCPUs (AMD EPYC).", "r²SCAN single point with band energies (9 atoms, 294 k-points, bands at 126 k-points): 10 s on 16 vCPUs (AMD EPYC).", "Together these used 8.7 vCPU-minutes."]}}